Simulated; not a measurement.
{"formula": "Cu2CdSnTe4", "space_group": "I-42m", "property": "lattice thermal conductivity", "of": {"temperature_K": 300}, "method": {"name": "the phonons' Boltzmann equation with three-phonon, four-phonon and isotope scattering, and wave-like tunnelling between branches, on forces from r²SCAN+rVV10", "program": "The DFT code, phono3py 4.13 and FourPhonon 1.3, with our own scripts for the force constants", "known_error": "In our test of r²SCAN near 300 K on 44 crystals that are bonded in three dimensions, it lay typically 13% above single crystals' measured values and 50% above polycrystals', and one in ten was off by a factor of 2."}, "notes": ["The crystal is taken as perfectly ordered, and any mixing of its elements on one kind of site, as in a solid solution, would usually lower the conductivity, and greatly if their masses differ widely.", "The conductivity is a mean over directions, for the perfect lattice as it is at 0 K, whether or not that survives to this temperature.", "The force constants were fitted to the forces in 140 randomly displaced supercells, without the long-range forces of Born charges, for which the crystal's gap in r²SCAN+rVV10 is too narrow.", "The strongest bonds set the cubic forces' share, which says little of a loosely held atom.", "The carriers' medians are weighted by the heat that each mode carries, and that of the free path needn't be the product of the other two. These medians follow whichever modes still carry the heat, so more scattering can raise them.", "Branches are counted from the lowest at each wavevector.", "The phonons' mesh has 1,210 wavevectors, and a listed mode's share of the heat is that of all its equivalent wavevectors together. The modes nearest Γ also stand for the longer waves that the mesh misses, so their shares, and those of the lowest frequencies, depend on the mesh. The four-phonon rates are sampled at random, so the lifetime and share of a mode that is scattered mostly that way can be far off.", "Tunnelling between branches is in the conductivity, and is left out of the shares of the heat and of the medians. Tunnelling isn't calculated again for any figure in grains, with one isotope or without four-phonon scattering.", "The grains' walls are taken to scatter every phonon.", "Wavevectors q are in the reciprocal axes of the conventional cell.", "The values leave out spin–orbit coupling.", "The remaining notes are on the crystal's structure and ground state.", "r²SCAN+rVV10 puts Cu's and Ag's filled d levels too high, so such a compound's gap is typically 0.6 to 1.1 eV too narrow, and can close.", "With spin–orbit coupling a gap in r²SCAN+rVV10 is usually too narrow, so it needn't be nearer the real one than the gap without."], "structure": {"cell": {"a": 6.218, "c": 12.3}, "sites": [["Cu", "4d", 0, 0.5, 0.25], ["Cd", "2a", 0, 0, 0], ["Sn", "2b", 0, 0, 0.5], ["Te", "8i", 0.2479, 0.2479, 0.358]], "relaxed_in": "r²SCAN+rVV10", "starting_structure": "a calculated one from the Materials Project"}, "values": {"conductivity_W_per_m_K": 4.9, "conductivity_by_axis_W_per_m_K": {"a": 5.5, "b": 5.5, "c": 3.9}, "isotopically_pure_conductivity_W_per_m_K": 5.0, "conductivity_in_100_nm_grains_W_per_m_K": 2.5, "lattice_thermal_diffusivity_mm2_per_s": 3.7, "isochoric_heat_capacity_MJ_per_m3_K": 1.35, "heat_carriers": {"median_free_path_nm": 100, "median_speed_km_per_s": 1.8, "median_lifetime_ps": 55, "percent_of_heat_capacity_that_carries_half_the_heat": 0.85}, "frequency_below_which_heat_is_carried_cm-1": {"50%": 27, "90%": 67}, "percent_of_heat_by_frequency_cm-1": {"0 to 20": 33, "20 to 30": 22, "30 to 40": 19, "40 to 50": 7, "50 to 60": 7, "60 to 70": 4, "70 to 80": 3, "80 to 90": 2, "over 90": 4}, "percent_of_heat_by_branch": {"1": 29, "2": 27, "3": 19, "4": 3, "5": 3, "6": 4, "7 to 24": 15}, "modes_that_carry_the_most_heat": [{"branch": 3, "at": "q = (1/11, 0, 0)", "equivalent_wavevectors": 4, "frequency_cm-1": 16, "speed_km_per_s": 3.3, "lifetime_ps": 180, "percent_of_heat": 4.1}, {"branch": 1, "at": "q = (1/11, 0, 0)", "equivalent_wavevectors": 4, "frequency_cm-1": 10, "speed_km_per_s": 2.1, "lifetime_ps": 380, "percent_of_heat": 3.4}, {"branch": 2, "at": "q = (1/11, 0, 0)", "equivalent_wavevectors": 4, "frequency_cm-1": 11, "speed_km_per_s": 2.0, "lifetime_ps": 380, "percent_of_heat": 3.3}, {"branch": 3, "at": "q = (1/11, 0, 1/5)", "equivalent_wavevectors": 8, "frequency_cm-1": 26, "speed_km_per_s": 3.5, "lifetime_ps": 68, "percent_of_heat": 3.1}, {"branch": 3, "at": "q = (1/11, 1/11, 0)", "equivalent_wavevectors": 4, "frequency_cm-1": 25, "speed_km_per_s": 3.6, "lifetime_ps": 110, "percent_of_heat": 2.6}, {"branch": 1, "at": "q = (1/11, 0, 1/5)", "equivalent_wavevectors": 8, "frequency_cm-1": 10, "speed_km_per_s": 1.4, "lifetime_ps": 340, "percent_of_heat": 2.5}, {"branch": 3, "at": "q = (0, 0, 1/5)", "equivalent_wavevectors": 2, "frequency_cm-1": 18, "speed_km_per_s": 3.4, "lifetime_ps": 180, "percent_of_heat": 2.5}, {"branch": 2, "at": "q = (1/11, 0, 1/5)", "equivalent_wavevectors": 8, "frequency_cm-1": 15, "speed_km_per_s": 2.0, "lifetime_ps": 150, "percent_of_heat": 2.4}], "heat_capacity_weighted_anharmonic_linewidth_percent_of_frequency": 1.9, "cubic_forces_at_classical_thermal_displacements_percent_of_harmonic": 22, "four_phonon_percent_of_heat_carrying_phonons_scattering": 19, "tunnelling_percent_of_conductivity": 2}, "ground_state": {"method": "r²SCAN+rVV10", "program": "dft", "energy_above_hull_meV_per_atom": 12, "magnetic_order": "none"}, "notes_on_the_results": {"notes": ["The conductivity would be 26% higher without four-phonon scattering, and 1% lower in the relaxation-time approximation.", "Our own correction for the longest sound waves, which phono3py's mesh samples poorly, gives 13% of the conductivity.", "A separate calculation of its harmonic spectrum, by frozen waves, found no imaginary mode at its own wavevectors."]}, "run_times": {"this_property": ["Drawing of randomly displaced supercells: 1 s on 4 vCPUs (AMD EPYC).", "r²SCAN+rVV10 single point, 128 runs: from 15 s (24 atoms, 12 k-points) to 2.3 min (40 atoms, 9 k-points) on 16 vCPUs, summing to 98 min.", "r²SCAN+rVV10 single point, 16 runs (24 atoms, 9 k-points): 54 s to 3.3 min each on 4 vCPUs, summing to 27 min.", "phono3py and FourPhonon, phonon Boltzmann transport with three-phonon scattering and randomly sampled four-phonon processes, after a fit of force constants to given forces (8 atoms, 1,210 three-phonon q-points): 3.0 min on 16 vCPUs (AMD EPYC).", "Together these used 29 vCPU-hours."]}}